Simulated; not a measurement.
{"formula": "V7Au", "space_group": "I4/mmm", "property": "Mössbauer parameters", "of": {"nucleus": "197Au"}, "method": {"name": "r²SCAN", "program": "dft", "known_error": "Those of linear gold(I) were 11 to 38% too small, and those of square-planar gold(III) up to 1.9 mm/s off, most of all where the measured one is near zero. These runs use the DFT code's usual PAW data, as the ground state did."}, "notes": ["The hyperfine field rests on the calculated magnetic order, leaves out its orbital and dipolar parts, which can be as large, and isn't given as a value. It has hardly been tested at this nucleus, and may be several times off.", "Spin–orbit coupling is left out, which can move the gradients at and beside Au. In our tests it moved some heavy elements' by next to nothing, and Bi's in Bi₂Se₃ by over half.", "The gradients are those of the magnetic state, whose order, uneven filling of the orbitals or slight distortion can give a site a gradient or an asymmetry that the structure's symmetry forbids.", "The line was fitted to shifts from −1.47 to +2.45 mm/s, so one outside that range may be further off."], "caution": "The crystal's structure or ground state is in some doubt; see the notes after the results.", "structure": {"cell": {"a": 4.24, "c": 12.141}, "sites": [["V", "2a", 0, 0, 0], ["V", "4e", 0, 0, 0.2449], ["V", "8g", 0, 0.5, 0.1325], ["Au", "2b", 0, 0, 0.5]], "relaxed_in": "r²SCAN", "starting_structure": "a calculated one from the Alexandria database"}, "values": {"sites": {"Au": {"isomer_shift_mm_per_s": null, "quadrupole_splitting_mm_per_s": 0.28, "Vzz_1e21_V_per_m2": 2.63, "asymmetry": 0, "Vzz_axis": "along c", "contact_hyperfine_field_T": null}}}, "ground_state": {"method": "r²SCAN", "program": "dft", "energy_above_hull_meV_per_atom": 21, "magnetic_order": "antiferromagnetic", "kind_of_order_is_decided_in_this_method": false}, "notes_on_the_results": {"notes": ["The parameters are for atoms at rest. Velocities are for the γ ray of 77.3 keV. The splitting has the sign of eQVzz, for the ground level's tabulated quadrupole moment Q of +547 mb (Stone, IAEA, INDC(NDS)-0833, 2021).", "At Au the isomer shift comes out as +5.72 mm/s.", "At Au the calculation gives a contact hyperfine field of zero.", "By Löwdin's projections in the DFT code, Au's d orbitals hold 9.41 electrons, and dxy + dx²−y² − (dxz + dyz)/2 − dz² is −0.01, with z along the axis of Vzz. These counts move charge from anions to cations, so they compare only between sites with like neighbours, and to about 0.03 electron. A positive imbalance makes Vzz more positive, but uneven p orbitals, which aren't counted, often outweigh it.", "The isomer shift is against a source in Pt, from the density at the nucleus by a straight line that is fitted to the measured shifts of 12 sites. It misses those by nearly a fifth of their range, so the shift isn't given as a value.", "The remaining notes are on the crystal's structure and ground state.", "Another structure of this formula, one built by analogy with a form of V₆AuGa, in space group Pm-3, lies 20 meV per atom below the crystal.", "The magnetic order is undecided, since the lowest states are too close to rank with confidence. DFT often gives a metal weak moments that the real one lacks, so this one's may not be real."]}, "run_times": {"this_property": ["r²SCAN single point with electric field gradients (8 atoms, 4,000 k-points, spin-polarised): 3.1 min on 16 vCPUs (Intel Xeon).", "r²SCAN single point with electric field gradients on a coarser k-mesh as a check (8 atoms, 1,728 k-points, spin-polarised): 3.7 min on 4 vCPUs (Intel Xeon).", "r²SCAN single point (8 atoms, 800 k-points, spin-polarised): 2.1 min on 4 vCPUs (AMD EPYC).", "Together these used 73 vCPU-minutes."]}}